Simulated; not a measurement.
{"formula": "MgAg4Sn", "space_group": "C2/m", "property": "optical response and colour of a metal", "method": {"name": "r²SCAN", "program": "dft", "known_error": "In our tests on 21 metals, its reflectance near 633 nm missed the measured one by 4 percentage points in the median, but by 19 to 28 in copper, TiN and AuAl₂, and in an earlier test by 38 in VN."}, "notes": ["The spectrum is that of independent particles, without local fields or spin–orbit coupling. The free electrons' damping isn't calculated, but taken as 0.1 eV. The transitions between bands are smeared by 0.1 eV, and their lifetimes, which would smooth peaks and dips, are left out.", "A reflectance is a flat surface's at normal incidence, and the colour is that of its mirror reflection in daylight. They and ε are means over polarisations. The film is free-standing and has that mean ε, and the sunlight is AM1.5G. The sphere is far smaller than the wavelength, and a value for a range is a mean over photon energy.", "r²SCAN puts the filled d bands of Ag too high, so any transitions from them begin too low, in a true metal by some tenths of an eV.", "The lowest plasmon is taken as the first energy at which ε₁ rises through zero with an ε₂ under 2, or under 5 if that zero is sharp. The strongest peak of energy loss can lie far higher. Over 8 eV ε₁ often grazes zero, so the plasmon can be many eV wide, and another zero could have counted. Its energy hasn't been tested against measurement.", "The remaining notes are on the crystal's structure and ground state.", "r²SCAN puts grey tin, the reference for Sn, about 0.1 eV per atom too far below white tin, the metal (against the real difference in Mehl et al., arXiv:2010.07168). So a metal's formation energy can be about 0.1 eV too high for each Sn atom, as our fit to measured intermetallics also finds, with a wide scatter. That changes its energy above the hull only where elemental Sn is a competing phase."], "values": {"unscreened_plasma_energy_of_free_electrons_eV": 6.55, "least_unscreened_plasma_energy_over_polarisations_eV": 6.16, "polarisation_of_plasmon_and_onset": "in the direction in which the crystal conducts best", "lowest_plasmon_eV": 8.76, "interband_onset_eV": null, "reflectance_percent": {"450 nm": 72, "550 nm": 78, "633 nm": 78, "650 nm": 78}, "permittivity_at_633_nm": {"ε1": -22, "ε2": 18}, "interband_ε2": {"0.5 eV": 61, "0.75 eV": 52, "1 eV": 52, "1.25 eV": 41, "1.5 eV": 34, "2 eV": 16, "3 eV": 7.0, "5 eV": 3.7}, "plasmonic_quality_−ε1/ε2_at_633_nm": 1.2, "colour_CIELAB": {"L*": 90, "a*": -1, "b*": 4, "C*": 4}, "sunlight_absorbed_by_an_opaque_piece_percent": 23, "daylight_through_a_10_nm_film_percent": 24, "width_of_hyperbolic_range_eV": 0.0, "absorption_of_a_small_sphere_in_water_um2_per_um3": {"400 to 700 nm": 15, "700 to 1350 nm": 2.7}, "mean_interband_ε2_from_800_to_2500_nm": 48}, "structure": {"cell": {"a": 9.244, "b": 4.141, "c": 6.076, "beta": 106.95}, "sites": [["Mg", "2a", 0, 0, 0], ["Ag", "4i", 0.3312, 0, 0.6752], ["Ag", "4i", 0.3341, 0, 0.1551], ["Sn", "2c", 0, 0, 0.5]], "relaxed_in": "r²SCAN", "starting_structure": "a calculated one from the Alexandria database"}, "ground_state": {"method": "r²SCAN", "program": "dft", "energy_above_hull_meV_per_atom": 29, "magnetic_order": "none"}, "notes_on_the_results": {"notes": ["The free electrons' plasma energy is 6.55 eV (6.9 along b, 6.6 perpendicular to the ab plane and 6.2 along a). The plasmon is given for light polarised in the direction in which the crystal conducts best. With the transitions between bands, the lowest plasmon lies at 8.76 eV, where that polarisation's ε₁ rises through zero and ε₂, with the free electrons' part, is 1.7.", "Up to 8 eV, the mean ε₂ of the transitions between bands has a local peak of 62 at 0.5 eV. For light polarised in the direction in which the crystal conducts best, the ε₂ of the transitions between bands is already over 1 at 0.3 eV, the lowest energy that is looked at, so no onset is given. A clear window, in which it stays under 1 just above the plasmon, is looked for only where the plasmon lies under 5 eV.", "At 633 nm, depending on the polarisation, the reflectance runs from 77 to 80%, a contrast of 3 points.", "The absorption of a small sphere of it in water has no strong, clear peak between 0.5 and 5 eV, but rises to 125 μm² per μm³ by 5 eV. The sphere's plasmon needs ε₁ near −3.5 and a small ε₂."]}, "run_times": {"this_property": ["r²SCAN single point with independent-particle optics (6 atoms, 576 k-points, 84 bands, k·p interpolation between the k-points): 1.8 min on 4 vCPUs (AMD EPYC)."]}}